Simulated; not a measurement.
{"formula": "Sr2MgBiSb", "space_group": "Cmc2_1", "property": "point defect", "of": {"defect": "Sb vacancy"}, "method": {"name": "DD-RSH-CAM supercell at one k-point, with the atoms held where r²SCAN+rVV10 left them after a search in PBEsol, and corrected for its size", "program": "Our DFT code for the hybrid's energies, with VASP 6.6.1 for the search and the defect's orbitals, our DFT code for the band gap and the permittivities, and pydefect 0.10.1 for the correction", "known_error": "Seven anion vacancies' levels were 0.2 eV from measured ones on average. Those checks against measurement, and any on this hybrid's levels in the notes, took its energies from VASP, and weren't repeated with our DFT code's, which are used here."}, "notes": ["Charges from +3 to −1 were calculated, in a supercell of 50 atoms whose images lie 12.2 Å apart. There, at one mean-value k-point, away from Γ, VASP relaxed eleven defect structures with PBEsol, and then, with r²SCAN+rVV10, the best at each charge that the defect held. A relaxation stops, often at its first step in the second functional, once it is predicted to gain under 4 meV more in the first or 8 meV in the second, and that gain is counted. One that runs out of steps may have up to 50 meV left. The size correction (after Kumagai and Oba) uses a static permittivity of 14.9 to 15.8 by axis.", "The remaining notes are on the crystal's structure and ground state.", "Without spin–orbit coupling, the gap in r²SCAN+rVV10 of a compound of Pb, Bi or Po can be far wider than the real one, as it is in PbTe and Bi₂Te₃.", "With spin–orbit coupling a gap in r²SCAN+rVV10 is usually too narrow, so it needn't be nearer the real one than the gap without."], "values": {"host_band_gap_eV": 1.25, "stable_charges": [2, 1, 0], "transition_levels": [{"charges": "+2/+1", "above_valence_band_eV": 0.38, "below_conduction_band_eV": 0.86}, {"charges": "+1/0", "above_valence_band_eV": 1.22, "below_conduction_band_eV": 0.03}]}, "structure": {"cell": {"a": 4.822, "b": 18.128, "c": 7.845}, "sites": [["Sr", "4a", 0, 0.0262, 0], ["Sr", "4a", 0, 0.1993, 0.3149], ["Mg", "4a", 0, 0.4051, 0.1557], ["Bi", "4a", 0, 0.173, 0.7501], ["Sb", "4a", 0, 0.4371, 0.7875]], "relaxed_in": "r²SCAN+rVV10", "starting_structure": "a calculated one from the Open Quantum Materials Database"}, "ground_state": {"method": "r²SCAN+rVV10", "program": "our DFT code", "energy_above_hull_meV_per_atom": 0, "magnetic_order": "none"}, "notes_on_the_results": {"notes": ["VASP then ran DD-RSH-CAM on five of the defect's structures and on the perfect cell, with the atoms held. Those are the states that were stable in r²SCAN or might become so, and the hybrid hasn't tested any other charge. The valence-band top is the perfect cell's highest level, moved by r²SCAN's step from its k-point to the true top, and the gap of 1.2 eV is DD-RSH-CAM's by our DFT code. These values leave out spin–orbit coupling, which narrows the ground state's gap by 0.34 eV. DD-RSH-CAM's share of exact exchange falls from 100% at short range to 11% at long range, which is the inverse of the crystal's electronic permittivity, and is half way between at 0.4 Å. Our DFT code then ran each of VASP's DD-RSH-CAM supercells again, with its own PAW files, starting from VASP's spins, and sought no other spin. The hybrid's energies and forces, the potentials for its size corrections and the perfect cell's levels are all our DFT code's. VASP's runs give only the shapes and heights of the defect's orbitals, which decide whether a state counts, and the atoms' shares of the spin.", "As the Fermi level rises through the gap, the defect's charge goes from +2 to +1, then 0. (+2/+1) lies 0.38 eV above the valence-band top and 0.86 eV below the conduction-band bottom. (+1/0) lies 1.22 eV above the valence-band top and 0.03 eV below the conduction-band bottom. No negative state was found to be stable in the gap (though the crossing (0/−1) lies only 0.21 eV inside the conduction band).", "Counting from the valence-band top, the study from r²SCAN+rVV10's energies, in HSE06's gap of 1.2 eV, has (+2/+1) at 0.32 eV; (+1/0) at 1.08 eV. That puts (+2/+1) 0.86 eV and (+1/0) 0.10 eV below HSE06's conduction-band bottom.", "At a charge of +2, with one unpaired electron, its 2 nearest Mg (at first 2.95 to 3.04 Å away) move about 0.35 Å outwards, and its 6 nearest Sr (at first 3.35 to 3.46 Å away) move about 0.05 Å outwards. At a charge of +1, its 2 nearest Mg (at first 2.95 to 3.04 Å away) move about 0.05 Å inwards, and its 6 nearest Sr (at first 3.35 to 3.46 Å away) move about 0.05 Å outwards. At a charge of 0, with one unpaired electron and 44% of the atoms' spin on two Mg and two Bi, its 2 nearest Mg (at first 2.95 to 3.04 Å away) move about 0.05 Å inwards, and its 6 nearest Sr (at first 3.35 to 3.46 Å away) move by up to 0.1 Å outwards and 0.1 Å inwards."]}, "run_times": {"this_property": ["Our DFT code, r²SCAN DFPT permittivity and Born charges with their ground state (10 atoms, 80 k-points, 270-point k-mesh for the density and further k-points of its own for the field's response): 85 s on 16 vCPUs (AMD EPYC).", "Our DFT code, RPA@r²SCAN dielectric matrix at one q-point with its ground state (10 atoms, 3 k-points, 1,431 empty bands, 150 eV screening cutoff): 34 s on 16 vCPUs (AMD EPYC).", "Our DFT code, DD-RSH-CAM single point (10 atoms, 48 k-points): 88 s on 16 vCPUs (AMD EPYC).", "Our DFT code, DD-RSH-CAM's screened stand-in single point with band energies (10 atoms, 48 k-points, bands at 1 k-point): 94 s on 16 vCPUs (AMD EPYC).", "Our DFT code, r²SCAN single point, 2 runs (10 atoms): 14 s (36 k-points) and 28 s (144 k-points) on 4 vCPUs (AMD EPYC).", "Our DFT code, r²SCAN single point with band energies, 2 runs (10 atoms, 36 k-points): 17 s (bands at 17 k-points) and 34 s (bands at 62 k-points) on 4 vCPUs (AMD EPYC).", "Our DFT code, HSE06 single point with band energies (10 atoms, 48 k-points, bands at 1 k-point): 2.0 min on 16 vCPUs (AMD EPYC).", "Our DFT code, r²SCAN single point with band energies (10 atoms, 48 k-points, bands at 4 k-points): 8 s on 4 vCPUs (AMD EPYC).", "Our DFT code, r²SCAN DFPT Γ-point phonons, permittivity and Born charges with their ground state (10 atoms, 80 k-points, 270-point k-mesh for the density and further k-points of its own for the field's response): 1.7 min on 16 vCPUs (AMD EPYC).", "pydefect, finite-size charge corrections, 20 runs: 2 to 4 s each on 4 vCPUs, summing to 53 s.", "Our DFT code, DD-RSH-CAM single point of a supercell, 6 runs (1 k-point): from 76 s (49 atoms) to 7.4 min (49 atoms, spin-polarised) on 4 vCPUs (Intel Xeon), summing to 23 min.", "Its runs, timed or not, include those on the perfect crystal, and the semilocal search for the defect's structures."]}}